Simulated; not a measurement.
{"formula": "MgPt12In3", "space_group": "P4/mmm", "property": "Bader charges", "method": {"name": "r²SCAN, with Bader's analysis of the density", "program": "our DFT code", "known_error": "In our tests on over 100 crystals, our DFT code's and VASP's mean charges of an element differed by 0.01 e in the median, and by about 0.3 e at most, in perchlorates, where our DFT code's match a calculation with all the electrons."}, "notes": ["Sites are numbered by element in the order of the structure's list, and are given only where an element's atoms differ by 0.05 e or more.", "A Bader charge is not an oxidation state: in a salt it's usually smaller, and in an alloy it also counts how the atoms share the space.", "Our own script averages the atoms' charges, and gives any maximum of the density on a bond between two like atoms of a non-metal or metalloid to those atoms.", "Electrons between the atoms, as in an electride, count as an atom's unless the density has a maximum there.", "The values leave out spin–orbit coupling."], "structure": {"cell": {"a": 3.993, "c": 15.983}, "sites": [["Mg", "1a", 0, 0, 0], ["Pt", "1c", 0.5, 0.5, 0], ["Pt", "1d", 0.5, 0.5, 0.5], ["Pt", "2h", 0.5, 0.5, 0.2472], ["Pt", "4i", 0, 0.5, 0.1204], ["Pt", "4i", 0, 0.5, 0.3735], ["In", "1b", 0, 0, 0.5], ["In", "2g", 0, 0, 0.247]], "relaxed_in": "r²SCAN", "starting_structure": "a calculated one from the Alexandria database"}, "values": {"mean_charges_e": {"Mg": 1.66, "Pt": -0.43, "In": 1.15}, "charges_of_unlike_sites_e": {"Pt1": -0.48, "Pt2": -0.39, "Pt3": -0.4, "Pt4": -0.48, "Pt5": -0.38}, "mean_basin_volumes_Å3": {"Mg": 4.9, "Pt": 17.6, "In": 12.7}}, "ground_state": {"method": "r²SCAN", "program": "our DFT code", "energy_above_hull_meV_per_atom": 2, "magnetic_order": "none"}, "run_times": {"this_property": ["Our DFT code, r²SCAN single point with Bader charges (16 atoms, 864 k-points): 51 s on 16 vCPUs (Intel Xeon)."]}}